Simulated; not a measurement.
{"formula": "MgPu2Cl6", "space_group": "C2/m", "property": "refractive index and optical absorption", "method": {"name": "r²SCAN+rVV10 by independent particles, moved to HSE06's gap, without excitons, local fields, phonons or spin–orbit coupling", "program": "dft"}, "notes": ["Coordinates of k are in the reciprocal axes of the conventional cell.", "The remaining notes are on the crystal's structure and ground state.", "A partly filled 5f shell has several states in r²SCAN, and a calculation can end in one that is up to 0.1 eV per atom above the lowest, with another gap and another ranking of the magnetic orders. In our tests, r²SCAN put plutonium's dihalides, Pu₂Cl₅ and Pu₂Br₅ 50 to 150 meV per atom below mixtures of the metal and the trihalide. That is doubtful, since a study of the phase diagram of Pu and PuCl₃ found no lower chloride (Los Alamos report LADC-5728).", "r²SCAN puts the filled 5f levels of plutonium too high and the empty ones too low, so the real gap may be much wider than r²SCAN's, as it was by 1.5 to 2 eV in our tests of three dioxides.", "With spin–orbit coupling a gap in r²SCAN+rVV10 is usually too narrow, so it needn't be nearer the real one than the gap without.", "r²SCAN+rVV10 can choose the wrong magnetic order, or give one to a crystal that really has none."], "caution": "Some of these results are doubtful; see the notes after them.", "structure": {"cell": {"a": 14.513, "b": 3.726, "c": 8.959, "beta": 103.32}, "sites": [["Mg", "2a", 0, 0, 0], ["Pu", "4i", 0.3336, 0, 0.638], ["Cl", "4i", 0.0148, 0, 0.2882], ["Cl", "4i", 0.3041, 0, 0.3196], ["Cl", "4i", 0.3798, 0, 0.9682]], "relaxed_in": "r²SCAN+rVV10", "starting_structure": "a calculated one from the Alexandria database"}, "values": {"refractive_index_at_589_nm": null, "onset_of_direct_absorption_at_1_per_μm_eV": null}, "ground_state": {"method": "r²SCAN+rVV10", "program": "dft", "energy_above_hull_meV_per_atom": 118, "magnetic_order": "ferromagnetic", "kind_of_order_is_decided_in_this_method": false}, "notes_on_the_results": {"notes": ["The unshifted direct gap is under 0.15 eV. The dipoles grow as one over that gap, and a shift doesn't shrink them, so the absorption near the edge can be far too high. So none of the figures in these notes is given as a value.", "Optical spectrum by independent particles, in the DFT code with r²SCAN+rVV10, without excitons, local fields, phonons or spin–orbit coupling. Every transition is moved up by 1.11 eV, which makes the least direct gap 1.25 eV, as in HSE06. The band gap in HSE06 is 1.22 eV, and without phonons nothing is absorbed between the two.", "The transition across r²SCAN+rVV10's least direct gap, at a point near k = (1, 0.44, −0.49), is forbidden or nearly so: its Kane energy 2|p|²/m is under 0.01 eV. No transition at that point up to 3.0 eV higher has a mean Kane energy of 1 eV. But absorption is strong just above that gap, from transitions at other k-points, so this one doesn't describe the edge, which is given no Kane energy.", "Averaged over polarisations, absorption reaches 1 per μm (10⁴ cm⁻¹) at 1.25 eV, which is 0.02 eV above the band gap of 1.22 eV, and 10 per μm at 1.25 eV. At 589 nm (2.10 eV) it is 30 per μm.", "The polarisations' onsets lie close together: their spread, from where one reaches 1 per μm to where all do, is 0.05 eV.", "Up to 8 eV, the mean ε₂, smoothed by 0.1 eV, has peaks of 21 at 1.4 eV and 1.3 at 4.1 eV.", "With the ions held, the mean permittivity is 8.30 in the static limit, for a long-wave index of 2.88 and a birefringence of 2.121. At 589 nm the mean refractive index is 0.97 (0.76 along b, 1.22 at 49° from c and 1.89 at 36° from a), with a birefringence of 1.133. That photon's energy lies above the direct gap, so the index there is the real part of a complex one, and can change fast with the wavelength. The mean index doesn't rise from 656 nm to 486, where it is 1.62 and 1.02, so it has no Abbe number.", "Sunlight (AM1.5G) offers 38.8 mA/cm² above the band gap of 1.22 eV, of which a film 500 nm thick on a mirror, with no reflection at its front, absorbs 37.8. With only the radiative loss of a perfect absorber with that gap, the film's efficiency would be 32.3%.", "The shift exceeds the gap that it corrects, so the strength of the absorption near the edge is uncertain. In a magnet one shift for all transitions is crude, and those within an ion's own shell, which colour many such crystals, are missing. Local fields would lower the index and the absorption most for light polarised perpendicular to its layers. With Pu, spin–orbit coupling could lower the edge by anything from almost nothing to about 1.2 eV, and no value from this spectrum is corrected for that. If p, d or f levels of Pu form a band edge, spin–orbit coupling mixes them, which can brighten a weak or forbidden transition, though not one that parity forbids. r²SCAN+rVV10 misplaces the f levels of Pu, so the transitions from or to them are unreliable.", "The remaining notes are on the crystal's structure and ground state.", "The ground state's moments on plutonium are the spins alone, without the orbital moments that spin–orbit coupling brings. The real moments on plutonium, and their order, may be quite different, or they may vanish.", "The magnetic order is undecided, since the lowest states are too close to rank with confidence."], "on_the_method": {"known_error": "Our tests don't cover a spectrum that fails its checks."}}, "run_times": {"this_property": ["HSE06 single point with band energies, 2 runs (9 atoms, 36 k-points, bands at 5 k-points, spin-polarised): 3.1 to 9.7 min each on 16 vCPUs.", "PBEsol+U single point, 2 runs (9 atoms, 15 k-points, spin-polarised): 5 to 31 s each on 4 vCPUs (AMD EPYC).", "PBEsol+U search for the lowest filling of the orbitals (9 atoms, 15 k-points, spin-polarised, light settings): 54 s on 4 vCPUs (AMD EPYC).", "r²SCAN+rVV10 single point with independent-particle optics, 2 runs (9 atoms, 192 k-points, spin-polarised): 32 s (1 k-point for the optics, 36 empty bands) and 4.5 min (67 empty bands, k·p interpolation between the k-points) on 16 vCPUs (AMD EPYC).", "Together these used 4.9 vCPU-hours."]}}